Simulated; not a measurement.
{"formula": "Na4Sc3MoO8", "space_group": "R-3m", "property": "relaxed structure and formation energy", "method": {"name": "r²SCAN+U (U = 2.7 eV on Mo)", "program": "our DFT code", "known_error": "On oxides and halides with a U in our tests, it missed measured formation enthalpies by 0.03 eV per atom and volumes by 1% on average. Its competing phases and elements may have used any of our builds. Put on one zero, their energies agreed within 0.13 meV per atom in nine of ten, but about one magnetic run in fifty ended in another state."}, "notes": ["A learned potential took the relaxation's first steps, and DFT finished it. No distortion of lower symmetry was looked for, except any that an order of spins or orbitals brings, so the crystal may be unstable against one.", "The hull is built from a list of measured and predicted phases of these elements, in the same method. Most of those were relaxed by a learned potential and then loosely by DFT, which in a few left the potential's cell as it was.", "The energies of the metals with a U, and of O₂, F₂ and Cl₂, each have a shift that is fitted to measured formation enthalpies.", "A label such as Na1 counts that element's sites, in the structure's order.", "The formation energy is relative to bcc Na, hcp Sc (ferromagnetic in r²SCAN, unlike the real metal; the moments lower that metal by about 40 meV per Sc atom), Mo's fitted energy and O₂'s fitted energy.", "Our list of phases has no other structure of this formula, so none was compared.", "In r²SCAN+U, our DFT code puts Mo₂O₃, of which our lists have no measured sample, 0.2 eV per Mo below a mixture of Mo and MoO₂, with the metal at its fitted energy. VASP, whose U acts on other orbitals, puts it 0.1 eV above. So the energy of a reaction in which trivalent Mo changes its valence is unsure by a few tenths of an eV per Mo, which can bear on the energy above the hull. The U also works against Mo–Mo bonds, and removes the pairs of MoO₂'s measured structure.", "The gap in r²SCAN+U may be too narrow, but a U on Mo or W can also open a gap in a crystal that is really a metal.", "r²SCAN+U can choose the wrong magnetic order, or give one to a crystal that really has none."], "structure": {"cell": {"a": 6.319, "c": 16.183}, "sites": [["Na", "3a", 0, 0, 0], ["Na", "9e", 0.5, 0, 0], ["Sc", "9d", 0.5, 0, 0.5], ["Mo", "3b", 0, 0, 0.5], ["O", "6c", 0, 0, 0.2349], ["O", "18h", 0.1644, 0.8356, 0.0975]], "relaxed_in": "r²SCAN+U (U = 2.7 eV on Mo)", "before_relaxation": {"source": "a calculated one from the Alexandria database", "space_group": "R-3m", "cell": {"a": 6.388, "c": 16.451}, "sites": [["Na", "3a", 0, 0, 0], ["Na", "9e", 0.5, 0, 0], ["Sc", "9d", 0.5, 0, 0.5], ["Mo", "3b", 0, 0, 0.5], ["O", "6c", 0, 0, 0.2343], ["O", "18h", 0.1637, 0.8363, 0.0978]]}}, "values": {"formation_energy_eV_per_atom": -2.887, "energy_above_hull_meV_per_atom": 0, "band_gap_eV": 2.98, "density_g_per_cm3": 4.01, "volume_Å3_per_atom": 11.66, "magnetic_order": "antiferromagnetic", "kind_of_order_is_decided_in_this_method": true, "net_moment_μB_per_formula_unit": 0.0, "dimensions_of_bonding": 3, "is_polar": false, "nearest_neighbours_Å": {"Sc–O": 2.13, "Mo–O": 2.16, "Na–O": 2.39}, "neighbours": {"Na1": "6 O at 2.39 Å [NaO₆ octahedron, angles 81 to 99°]", "Na2": "6 O at 2.42 Å [NaO₆ octahedron, angles 81 to 99°]", "Sc": "6 O at 2.13 Å [ScO₆ octahedron, angles 84 to 96°]", "Mo": "6 O at 2.16 Å [MoO₆ octahedron, angles 84 to 96°]", "O1": "3 Sc at 2.13 Å and 3 Na at 2.42 Å", "O2": "2 Sc at 2.13 Å, 1 Mo at 2.16 Å and 3 Na (1 at 2.39 and 2 at 2.42 Å)"}, "shortest_distances_of_other_pairs_Å": {"Na–Na": 3.16, "Sc–Sc": 3.16, "Sc–Mo": 3.16, "Na–Sc": 3.26, "Na–Mo": 3.26}, "lowest_mixture_of_other_formulas": [{"formula": "NaScO2", "space_group": "R-3m", "share_of_atoms": 0.75, "formation_energy_eV_per_atom": -3.188, "structure_is_from": "the Materials Project"}, {"formula": "NaMoO2", "space_group": "R-3m", "share_of_atoms": 0.25, "formation_energy_eV_per_atom": -1.982, "structure_is_from": "the Materials Project"}], "energy_above_that_mixture_meV_per_atom": 0}, "notes_on_the_results": {"notes": ["Through its 6 O, Na1 shares edges with 6 Na and 6 Sc, and corners with 6 Mo. Through its 6 O, Na2 shares edges with 6 Na, 4 Sc and 2 Mo, and corners with 6 Sc. Through its 6 O, Sc shares edges with 6 Na, 4 Sc and 2 Mo, and corners with 6 Na. Through its 6 O, Mo shares edges with 6 Na and 6 Sc, and corners with 6 Na.", "Occupations of the d shells' natural orbitals, out of 1 for each spin, with U = 2.7 eV on Mo: Mo, majority 0.98 × 3, 0.30 × 2 and minority 0.26 × 2, 0.12 × 2, 0.11.", "Whether the band gap is direct is left open, since the calculated cell, of 32 atoms, is nearly 8 copies of a smaller one, whose bands it folds together."]}, "run_times": {"relaxation_and_ground_state": ["The learned potential PET-MAD, first guess at the structure, which DFT may not use (16 atoms): 18 s on 4 vCPUs (Intel Xeon).", "Our DFT code, r²SCAN+U single point, 4 runs (spin-polarised): from 5 s (16 atoms, 4×4×4 k-mesh, light settings) to 19 s (32 atoms, 32 k-points, light settings) on 4 vCPUs, summing to 48 s.", "Our DFT code, r²SCAN+U single point, 3 runs (32 atoms, spin-polarised): from 14 s (32 k-points, light settings) to 49 s (108 k-points) on 16 vCPUs (Intel Xeon), summing to 79 s.", "Our DFT code, r²SCAN+U relaxation (16 atoms, 4×4×4 k-mesh, spin-polarised, 5 steps): 15 s on 16 vCPUs (Intel Xeon).", "Our DFT code, r²SCAN+U single point (16 atoms, 4×4×4 k-mesh, light settings): 4 s on 4 vCPUs (AMD EPYC).", "Our DFT code, r²SCAN+U single point with band energies, 2 runs (32 atoms, 108 k-points, spin-polarised): 41 s (bands at 20 k-points) and 73 s (bands at 84 k-points) on 16 vCPUs.", "Together these used 60 vCPU-minutes."]}}